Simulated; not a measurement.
{"material": "amorphous SiO₂", "defect": "Tl in place of Si", "method": "These results are calculated by density functional theory, in the hybrid HSE06 unless a key names another functional. The film is modelled by 6 periodic cells, with no surface, which were chosen from 12 for a low energy, a wide gap and few dangling bonds. First the learned potential PET-MAD-S 1.6 quenched them from the melt at about 80 K/ps, with springs to keep hot anions from pairing. r²SCAN then aged each by keeping whichever of over 100 local disturbances lowered it, and r²SCAN+rVV10 relaxed it to zero stress. Plain r²SCAN then relaxed its atoms once more. Each site is a random Si atom of a cell. The film only relaxes about the defect, and isn't melted or annealed with it, so an impurity that was there during growth may be bonded otherwise. Our plane-wave PAW DFT code relaxed each charge at fixed volume and spin, first in r²SCAN (500 eV) from distorted starts and from the neighbouring charges' structures, and then in HSE06 (450 eV) from the best of those, at the k-point (¼, ¼, ¼), with Γ too for the band edges. Spin–orbit coupling and zero-point motion are left out. Charged cells have Kumagai and Oba's correction, and vertical levels that of Gake et al., both in our own code, with the film's dielectric constants from perturbation theory in r²SCAN, at Γ in one to three of its cells.", "known_error": "In our tests, mostly on vacancies, H and main-group guests in oxides and nitrides, a site's thermodynamic level in HSE06 moved by 0.05 eV in VASP at the same structures (root mean square), by 0.2 in a cell four times as large, and by 0.2 with 60% more starts, which moved a mean of six sites by 0.1. Most hardly moved, and a few by 1 eV or more. Those starts moved HSE06's vertical levels by 0.4 eV, and formation energies in both HSE06 and r²SCAN by 0.2, apart from two sites in Si₃N₄. Where we compared them, HSE06's gaps of such cells lay from about 1.5 eV under measured ones (SiO₂ and AlN) to about 1 over (Nb₂O₅), so whether a level near an edge is in a real film's gap isn't settled.", "check_against_measurements": "In HSE06, eleven vertical levels in amorphous oxides were 0.9 eV from measured absorption, photoemission and detrapping energies (root mean square), which misses our bar of 0.6, though an absorption also has the attraction that these leave out. The error in a change was 1.2 eV, against 2.1 for predicting none. HSE06's thermodynamic levels in two silicate glasses failed against redox potentials in melts: under 80% of pairs were in order, and changes were worse than predicting none. A melt compensates each charge and these cells don't, and the errors follow the defect's charge, by about 1 eV for each unit.", "warnings": ["Some of these results are doubtful; see the notes after them."], "definitions": "A level is the Fermi level at which two relaxed charges are equal in energy, whatever barrier lies between them. A vertical level keeps the atoms of its first charge, and has no attraction between electron and hole. Each method's edges are its own highest filled and lowest empty levels of the same cell with nothing added. They can be tail states, and they and the film's own traps can lie on the miscoordinated atoms that a fast quench leaves. U is the level at which a charge gains an electron less that at which it loses one. It is given only at sites where every carrier is on or beside the defect, and the spin on the Tl changes in both steps with no bond between anions made or broken, so its mean needn't be the difference of the mean levels. A carrier counts as spread if under about half of it lies in a sphere of 15 atoms' volume. So small a cell can't hold a shallow, hydrogen-like state. A state with no unpaired electron is spin-restricted. Each method has its own state of each charge, which is the lowest that it found, except that one with a spread carrier has to be 0.7 eV lower to count, and one with a carrier trapped elsewhere 0.5 eV. Charges that weren't tried can be lower, as the film itself can trap further carriers. A bond is any contact within 0.45 Å of the covalent radii's sum that no third atom bridges at over 80°. Formation energies have the Fermi level at the method's own valence edge, and exchange atoms with hcp Tl and Si. They leave out what the glass itself gained, where undoing the defect shows a gain. If the Tl held all the change, its formal valence would be the charge plus 4. An atom's spin or share is that in its Voronoi cell.", "charges_tried": ["0", "−1", "−2"], "charges_left_out_as_too_large_for_the_cell": ["−3"], "site": "5 of 6", "place_angstrom": [7.25, 6.03, -0.09], "bonds_of_the_Si_that_was_there_in_r2scan": "O at 1.60, O at 1.61, O at 1.63, O at 1.65 Å", "the_host_cells_atoms_by_number_of_bonds_in_r2scan": {"O": {"2": 72}, "Si": {"4": 36}}, "structure_before_relaxing_made_from_the_r2scan_host": {"lattice_angstrom": [[11.877, -0.06, -0.297], [-0.068, 11.385, -0.465], [-0.317, -0.476, 11.243]], "positions_angstrom": {"O1": [5.76, 6.25, 10.24], "O2": [6.48, -0.36, 7.38], "O3": [9.84, 4.15, 0.96], "O4": [4.8, 6.81, 7.69], "O5": [5.25, 3.54, -0.12], "O6": [11.4, 9.49, 7.95], "O7": [1.22, 1.02, 10.57], "O8": [0.94, 4.47, 8.99], "O9": [3.06, 2.71, 9.34], "O10": [4.76, 6.53, 3.7], "O11": [6.75, 5.13, 1.15], "O12": [8.39, 1.08, 6.36], "O13": [3.46, 5.29, 9.33], "O14": [11.2, 0.19, 5.59], "O15": [4.84, 10.05, 8.8], "O16": [8.43, 9.53, -0.23], "O17": [0.31, 7.93, 6.27], "O18": [10.52, 5.15, 7.31], "O19": [1.69, 4.62, 3.09], "O20": [1.73, 10.85, 5.32], "O21": [11.64, 9.66, 3.37], "O22": [7.74, 4.56, 10.16], "O23": [7.79, 10.16, 4.8], "O24": [3.38, 1.71, 6.04], "O25": [1.14, 8.69, 1.66], "O26": [3.09, -0.08, 7.99], "O27": [7.16, 10.96, 9.42], "O28": [11.54, 10.78, 1.01], "O29": [11.13, 3.67, 3.34], "O30": [5.88, 9.14, 3.41], "O31": [1.48, 3.14, 5.09], "O32": [8.21, 7.13, 0.59], "O33": [2.55, 6.49, 1.58], "O34": [5.38, 1.32, 9.15], "O35": [4.0, 4.14, 4.92], "O36": [0.9, 0.68, 3.74], "O37": [10.39, 8.42, 1.27], "O38": [9.08, 2.22, 2.79], "O39": [0.43, 2.06, 1.6], "O40": [10.5, 5.2, 9.89], "O41": [5.85, 4.47, 8.34], "O42": [8.43, 3.48, 5.41], "O43": [0.14, 6.98, 8.76], "O44": [8.76, 6.06, 5.4], "O45": [2.18, 11.55, 1.0], "O46": [9.72, 10.61, 9.69], "O47": [0.37, 5.49, 5.24], "O48": [2.37, 10.06, 9.78], "O49": [11.27, 2.87, 10.47], "O50": [2.61, 6.65, 6.09], "O51": [4.87, 4.12, 2.52], "O52": [2.78, 4.05, 7.15], "O53": [8.74, 4.79, 3.16], "O54": [9.83, 7.63, 7.18], "O55": [2.08, 3.88, 0.6], "O56": [8.58, 0.67, 0.89], "O57": [3.46, 8.61, 2.96], "O58": [8.94, 10.24, 7.17], "O59": [8.21, 9.15, 2.38], "O60": [2.93, 8.65, 7.65], "O61": [7.23, 0.16, 3.11], "O62": [4.5, 8.36, 5.51], "O63": [6.49, 4.88, 4.53], "O64": [12.04, 5.45, 0.88], "O65": [10.86, 0.6, 8.24], "O66": [10.53, 2.55, 6.63], "O67": [8.22, 3.13, 7.99], "O68": [8.02, 5.79, 7.86], "O69": [1.38, 7.4, 3.87], "O70": [1.12, 1.52, 7.31], "O71": [4.06, 1.26, -0.15], "O72": [6.72, 2.42, 1.75], "Si73": [2.38, 0.64, 6.76], "Si74": [1.17, 6.89, 5.38], "Si75": [8.08, 4.83, 4.62], "Si76": [5.0, 4.93, 3.92], "Si77": [8.91, 2.57, 6.63], "Si78": [0.38, 11.02, 4.43], "Si79": [1.68, 5.13, 1.58], "Si80": [2.34, -0.01, 11.17], "Si81": [4.96, 5.73, 8.9], "Si82": [11.41, 1.22, 6.86], "Si83": [0.97, 2.71, 0.21], "Si84": [2.16, 7.78, 2.51], "Si85": [0.64, 4.23, 4.26], "Si86": [2.52, 4.12, 8.73], "Si87": [3.27, 9.99, 8.44], "Si88": [7.87, 1.35, 2.16], "Si89": [11.62, 9.34, 1.76], "Si90": [11.41, 7.98, 7.39], "Si91": [5.91, 3.77, 1.33], "Si92": [10.19, 10.55, 8.15], "Si93": [8.62, 11.03, -0.79], "Si94": [7.47, 4.44, 8.57], "Si95": [5.99, -0.18, 8.91], "Si96": [4.7, 8.15, 3.91], "Si97": [9.28, 6.15, 6.92], "Si98": [3.75, 7.59, 6.74], "Si99": [-0.37, 5.43, 8.9], "Si100": [9.73, 3.69, 2.53], "Si101": [0.83, 0.6, 2.14], "Si102": [4.27, 1.99, 10.14], "Si103": [7.87, 10.96, 6.2], "Si104": [8.8, 8.56, 1.0], "Si105": [10.65, 4.21, 11.17], "Si106": [7.23, 10.04, 3.3], "Si107": [2.95, 3.27, 5.77], "Tl108": [7.25, 6.03, -0.09]}}, "gap_in_hse06_ev": 7.45, "gap_in_r2scan_ev": 6.3, "levels": [{"charges": "0/−1", "above_valence_edge_in_hse06_ev": 1.91, "below_conduction_edge_in_hse06_ev": 5.54, "above_valence_edge_in_r2scan_ev": 1.11, "notes_on_hse06": ["Here the spin changes on the atoms beside the Tl, and hardly on the Tl itself."]}, {"charges": "−1/−2", "above_valence_edge_in_hse06_ev": 5.5, "below_conduction_edge_in_hse06_ev": 1.95, "above_valence_edge_in_r2scan_ev": 4.47}], "vertical_levels": [{"from_charge": "0", "to_charge": "−1", "above_valence_edge_in_hse06_ev": 4.06, "below_conduction_edge_in_hse06_ev": 3.39}, {"from_charge": "−1", "to_charge": "−2", "above_valence_edge_in_hse06_ev": 7.5, "below_conduction_edge_in_hse06_ev": -0.05, "notes_on_hse06": ["Here it lies within the conduction band."]}, {"from_charge": "−2", "to_charge": "−1", "above_valence_edge_in_hse06_ev": 3.72, "below_conduction_edge_in_hse06_ev": 3.73}], "states_in_hse06": [{"charge": "0", "unpaired_electrons": 1, "carriers": "on or beside the defect", "lowest_of_the_charges_tried_at_fermi_levels": "below 1.91 eV", "formation_energy_in_r2scan_ev": 9.7, "bonds_of_the_added_Tl": "O at 1.99, O at 2.01, O at 2.14, O at 2.34 Å", "atoms_with_most_spin": [{"atom": "O11", "spin": 0.81, "from_the_added_atom_angstrom": 2.3, "bonds": "Si at 1.65, Tl at 2.34 Å"}, {"atom": "O22", "spin": 0.11, "from_the_added_atom_angstrom": 2.1, "bonds": "Si at 1.60, Tl at 2.14 Å"}], "other_minima": [{"uncorrected_energy_over_this_in_hse06_ev": -0.11, "unpaired_electrons": 1, "carriers": "some trapped elsewhere in the film"}, {"uncorrected_energy_over_this_in_hse06_ev": 0.13, "unpaired_electrons": 1}, {"uncorrected_energy_over_this_in_hse06_ev": 0.62, "unpaired_electrons": 1}], "unpaired_electrons_tried_in_either_method": [1], "starts": {"HSE06": 4, "r²SCAN": 15}, "largest_force_ev_per_angstrom": 0.025, "relaxed_positions_of_atoms_that_moved_over_0.15_angstrom": {"O1": [5.48, 6.76, 9.84], "O2": [6.53, -0.32, 7.58], "O4": [4.75, 6.66, 7.32], "O10": [4.95, 6.47, 3.68], "O11": [7.08, 4.69, 1.23], "O13": [3.39, 5.35, 9.2], "O16": [8.51, 9.36, -0.04], "O21": [11.81, 9.69, 3.4], "O22": [7.69, 4.31, 10.23], "O23": [7.63, 10.11, 4.99], "O25": [1.29, 8.77, 1.6], "O27": [7.14, 10.83, 9.64], "O30": [6.06, 9.02, 3.28], "O32": [8.27, 7.2, 1.43], "O34": [5.47, 1.32, 9.29], "O37": [10.57, 8.42, 1.38], "O38": [8.89, 2.34, 2.73], "O42": [8.59, 3.41, 5.39], "O44": [8.6, 6.02, 5.57], "O46": [9.72, 10.47, 9.76], "O50": [2.53, 6.74, 5.94], "O53": [8.81, 4.89, 3.27], "O56": [8.66, 0.48, 1.07], "O57": [3.6, 8.5, 2.83], "O59": [8.58, 9.49, 2.65], "O61": [7.19, 0.19, 3.28], "O62": [4.5, 8.41, 5.36], "O63": [6.51, 4.67, 4.62], "O66": [10.55, 2.48, 6.78], "O68": [8.03, 5.75, 8.08], "O72": [6.54, 2.07, 1.61], "Si74": [1.08, 6.92, 5.25], "Si81": [4.86, 5.82, 8.69], "Si89": [11.78, 9.37, 1.79], "Si91": [5.92, 3.52, 1.32], "Si93": [8.66, 10.86, -0.64], "Si95": [6.02, -0.2, 9.1], "Si96": [4.83, 8.1, 3.8], "Si97": [9.2, 6.1, 7.05], "Si98": [3.72, 7.63, 6.55], "Si104": [8.97, 8.62, 1.35], "Tl108": [7.22, 6.58, -0.14]}}, {"charge": "−1", "unpaired_electrons": 0, "lowest_of_the_charges_tried_at_fermi_levels": "above 1.91 eV and below 5.50 eV", "formation_energy_in_r2scan_ev": 10.81, "correction_included_in_hse06_ev": 0.2, "bonds_of_the_added_Tl": "O at 2.02, O at 2.04, O at 2.04, O at 2.49 Å", "unpaired_electrons_tried_in_either_method": [0], "starts": {"HSE06": 1, "r²SCAN": 9}, "largest_force_ev_per_angstrom": 0.039, "relaxed_positions_of_atoms_that_moved_over_0.15_angstrom": {"O1": [5.6, 6.83, 10.03], "O2": [6.48, -0.33, 7.67], "O3": [9.68, 3.85, 1.06], "O4": [4.84, 6.62, 7.45], "O5": [5.08, 3.56, 0.02], "O7": [0.97, 1.15, 10.42], "O10": [4.94, 6.37, 3.49], "O11": [6.93, 4.66, 1.47], "O12": [8.38, 1.06, 6.54], "O15": [4.75, 10.09, 9.0], "O16": [8.56, 9.36, 0.03], "O19": [1.4, 4.6, 2.95], "O20": [1.81, 11.0, 5.17], "O22": [8.4, 4.51, 10.38], "O23": [7.51, 10.18, 5.02], "O25": [1.24, 8.86, 1.66], "O26": [3.25, -0.11, 7.82], "O27": [7.1, 10.75, 9.72], "O28": [11.39, 10.74, 1.04], "O29": [11.01, 3.47, 3.46], "O30": [6.02, 8.95, 3.3], "O32": [8.18, 7.19, 1.52], "O33": [2.16, 6.45, 1.41], "O34": [5.45, 1.3, 9.43], "O36": [0.81, 0.8, 3.61], "O37": [10.52, 8.32, 1.5], "O38": [8.79, 2.21, 2.97], "O39": [0.08, 2.02, 1.41], "O40": [10.64, 5.33, 9.83], "O41": [6.15, 4.59, 8.84], "O42": [8.46, 3.46, 5.58], "O43": [0.29, 6.98, 8.63], "O44": [8.62, 6.05, 5.56], "O45": [1.91, 11.6, 0.79], "O47": [0.27, 5.56, 5.12], "O48": [2.16, 10.2, 9.54], "O49": [10.8, 2.89, 10.31], "O51": [4.85, 3.79, 2.65], "O53": [8.83, 4.79, 3.35], "O55": [1.61, 3.95, 0.44], "O56": [8.66, 0.49, 1.11], "O57": [3.59, 8.37, 2.72], "O59": [8.55, 9.47, 2.71], "O60": [3.12, 8.63, 7.58], "O61": [7.06, 0.1, 3.24], "O62": [4.51, 8.19, 5.32], "O63": [6.48, 4.7, 4.62], "O64": [11.51, 5.4, 0.88], "O67": [8.31, 3.13, 8.15], "O68": [8.21, 5.82, 8.09], "O71": [3.82, 1.3, -0.19], "O72": [6.52, 2.01, 1.6], "Si77": [8.94, 2.55, 6.78], "Si78": [0.42, 11.15, 4.36], "Si79": [1.17, 5.15, 1.45], "Si80": [2.07, 0.1, 10.98], "Si83": [0.53, 2.77, 0.04], "Si88": [7.76, 1.2, 2.24], "Si91": [5.87, 3.48, 1.43], "Si93": [8.66, 10.85, -0.59], "Si94": [7.79, 4.48, 8.87], "Si95": [5.99, -0.22, 9.2], "Si96": [4.8, 7.97, 3.73], "Si98": [3.78, 7.51, 6.61], "Si100": [9.61, 3.58, 2.62], "Si101": [0.61, 0.65, 2.02], "Si103": [7.79, 10.97, 6.38], "Si104": [8.92, 8.57, 1.42], "Si105": [10.07, 4.22, 11.02], "Tl108": [6.89, 6.26, 0.24]}}, {"charge": "−2", "unpaired_electrons": 1, "carriers": "on or beside the defect", "lowest_of_the_charges_tried_at_fermi_levels": "above 5.50 eV", "formation_energy_in_r2scan_ev": 15.28, "correction_included_in_hse06_ev": 1.19, "bonds_of_the_added_Tl": "O at 2.14, O at 2.19, O at 2.22 Å", "atoms_with_most_spin": [{"atom": "Tl108", "spin": 0.47}, {"atom": "O1", "spin": 0.18, "from_the_added_atom_angstrom": 2.2, "bonds": "Si at 1.58, Tl at 2.22 Å"}, {"atom": "O11", "spin": 0.15, "from_the_added_atom_angstrom": 2.2, "bonds": "Si at 1.56, Tl at 2.19 Å"}], "unpaired_electrons_tried_in_either_method": [1], "starts": {"HSE06": 1, "r²SCAN": 15}, "largest_force_ev_per_angstrom": 0.03, "relaxed_positions_of_atoms_that_moved_over_0.15_angstrom": {"O1": [5.54, 7.03, 9.93], "O2": [6.48, -0.39, 7.6], "O3": [9.74, 3.76, 1.07], "O4": [4.84, 6.57, 7.39], "O5": [5.1, 3.52, 0.0], "O7": [1.02, 1.16, 10.43], "O10": [4.88, 6.4, 3.59], "O11": [6.98, 4.72, 1.32], "O12": [8.37, 1.06, 6.55], "O15": [4.76, 10.09, 8.96], "O16": [8.57, 9.44, -0.03], "O19": [1.43, 4.62, 2.96], "O20": [1.77, 10.98, 5.19], "O22": [8.54, 4.39, 10.35], "O23": [7.6, 10.18, 4.95], "O25": [1.25, 8.92, 1.67], "O26": [3.19, -0.14, 7.83], "O27": [7.12, 10.82, 9.65], "O29": [11.04, 3.46, 3.48], "O30": [5.99, 8.96, 3.32], "O32": [8.3, 7.1, 1.14], "O33": [2.14, 6.49, 1.42], "O34": [5.45, 1.31, 9.33], "O36": [0.86, 0.8, 3.61], "O37": [10.54, 8.37, 1.41], "O38": [8.82, 2.19, 3.0], "O39": [0.17, 2.07, 1.43], "O40": [10.74, 5.36, 9.89], "O41": [6.15, 4.66, 8.91], "O43": [0.32, 7.0, 8.62], "O44": [8.64, 6.01, 5.59], "O45": [1.98, 11.63, 0.8], "O47": [0.27, 5.56, 5.12], "O48": [2.17, 10.17, 9.57], "O49": [10.87, 2.89, 10.29], "O51": [4.88, 3.89, 2.59], "O53": [8.87, 4.8, 3.34], "O55": [1.66, 3.99, 0.43], "O56": [8.67, 0.57, 1.05], "O57": [3.56, 8.4, 2.76], "O59": [8.49, 9.32, 2.62], "O60": [3.1, 8.6, 7.61], "O61": [7.11, 0.07, 3.18], "O62": [4.48, 8.27, 5.36], "O64": [11.5, 5.37, 0.93], "O68": [8.24, 5.85, 8.15], "O71": [3.87, 1.27, -0.25], "O72": [6.54, 2.07, 1.64], "Si77": [8.89, 2.56, 6.78], "Si78": [0.39, 11.17, 4.35], "Si79": [1.18, 5.17, 1.46], "Si80": [2.12, 0.1, 10.98], "Si81": [5.07, 5.92, 8.9], "Si83": [0.6, 2.81, 0.03], "Si88": [7.78, 1.23, 2.23], "Si91": [5.94, 3.56, 1.38], "Si93": [8.67, 10.92, -0.63], "Si94": [7.78, 4.51, 8.95], "Si95": [5.99, -0.21, 9.13], "Si96": [4.76, 8.01, 3.78], "Si98": [3.77, 7.5, 6.62], "Si100": [9.64, 3.57, 2.63], "Si101": [0.67, 0.68, 2.02], "Si103": [7.81, 10.95, 6.34], "Si104": [8.93, 8.51, 1.26], "Si105": [10.08, 4.21, 11.02], "Tl108": [6.24, 6.7, 0.72]}}], "notes_on_the_results": {"warnings": ["HSE06 often shares a hole between two O in silica, as at five of our six sites of Al there, where spin resonance finds it on one."]}}